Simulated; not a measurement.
{"formula": "RbK3Br4", "space_group": "Cmmm", "property": "electric field gradients and quadrupole couplings", "method": {"name": "r²SCAN+rVV10", "program": "dft", "known_error": "In our tests on 74 crystals, 83 quadrupole couplings of various elements lay typically 10% from the measured ones, and within 25% four times in five, though small ones can be far off."}, "notes": ["The gradients are for atoms at rest. Vzz is the tensor's principal value of largest size. A coupling is the size of eQVzz/h, for the isotope's tabulated quadrupole moment Q (Stone, IAEA, INDC(NDS)-0833, 2021). A site's number counts its element's sites in the structure's order.", "The remaining notes are on the crystal's structure and ground state.", "The gap of a halide in r²SCAN+rVV10 is typically 25 to 35% too narrow, by our tests."], "caution": "Some of these results are doubtful; see the notes after them.", "structure": {"cell": {"a": 9.369, "b": 13.241, "c": 4.678}, "sites": [["Rb", "2a", 0, 0, 0], ["K", "2b", 0.5, 0, 0], ["K", "4f", 0.25, 0.25, 0.5], ["Br", "4h", 0.2587, 0, 0.5], ["Br", "4i", 0, 0.2543, 0]], "relaxed_in": "r²SCAN+rVV10", "starting_structure": "a calculated one from the Alexandria database"}, "values": {"sites": {"Rb": {"Vzz_1e21_V_per_m2": 0.47, "asymmetry": 0.91, "isotope": "87Rb", "quadrupole_coupling_size_MHz": 1.51, "highest_NQR_line_MHz": 0.853}, "K1": {"Vzz_1e21_V_per_m2": -0.167, "asymmetry": 0.88, "isotope": "39K", "quadrupole_coupling_size_MHz": 0.244, "highest_NQR_line_MHz": 0.137}, "K2": {"Vzz_1e21_V_per_m2": -0.23, "asymmetry": 0.94, "isotope": "39K", "quadrupole_coupling_size_MHz": 0.331, "highest_NQR_line_MHz": 0.188}, "Br1": {"Vzz_1e21_V_per_m2": 1.36, "asymmetry": 0.07, "Vzz_axis": "along b (towards a neighbouring K)", "isotope": "79Br", "quadrupole_coupling_size_MHz": 10.1, "highest_NQR_line_MHz": 5.07}, "Br2": {"Vzz_1e21_V_per_m2": -1.35, "asymmetry": 0.06, "Vzz_axis": "along b (along its bonds to K and Rb)", "isotope": "79Br", "quadrupole_coupling_size_MHz": 10.1, "highest_NQR_line_MHz": 5.06}}}, "ground_state": {"method": "r²SCAN+rVV10", "program": "dft", "energy_above_hull_meV_per_atom": 4, "magnetic_order": "none"}, "notes_on_the_results": {"notes": ["By Löwdin's projections, Br1's p orbital along the axis of Vzz holds 1.93 electrons, and the two across it 1.93 each on average; Br2's p orbital along the axis of Vzz holds 1.93 electrons, and the two across it 1.93 each on average. These counts move charge from anions to cations, so they compare only between sites with like neighbours, and to about 0.03 electron. In our tests an imbalance of under 0.2 electron followed the gradient poorly.", "Where the asymmetry is near 1, Vzz's sign and axis say little."]}, "run_times": {"this_property": ["r²SCAN+rVV10 single point with electric field gradients (8 atoms, 128 k-points): 18 s on 4 vCPUs (Intel Xeon).", "r²SCAN+rVV10 single point (8 atoms, 128 k-points): 37 s on 4 vCPUs (Intel Xeon).", "Together these used 3.7 vCPU-minutes."]}}